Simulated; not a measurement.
{"formula": "MgP2O6", "space_group": "C2/c", "property": "point defect", "of": {"defect": "interstitial O"}, "method": {"name": "DD-RSH-CAM supercell at one k-point, with the atoms held where r²SCAN left them after a search in PBEsol, and corrected for its size", "program": "VASP 6.6.1, with our DFT code for the band gap and the permittivities, and pydefect 0.10.1 for the correction", "known_error": "This sort of defect wasn't checked systematically, but donors' levels deeper than 0.1 eV were 0.4 eV from measured ones on average, and anion vacancies' 0.2 eV."}, "notes": ["Charges from +2 to −2 were calculated, in a supercell of 108 atoms whose images lie 10.0 Å apart. There, at one mean-value k-point, away from Γ, VASP relaxed 16 defect structures with PBEsol, and then, with r²SCAN, the best at each charge that the defect held. A relaxation stops, often at its first step in the second functional, once it is predicted to gain under 4 meV more in the first or 8 meV in the second, and that gain is counted. One that runs out of steps may have up to 50 meV left. The size correction (after Kumagai and Oba) uses a static permittivity of 4.6 to 6.0 by axis.", "Each charge's spin was chosen at a k-point that splits degenerate levels, and in PBEsol unless another came close there, so a higher one may be the true one. Only its likeliest places were calculated, so a lower one may have been missed. Only the nearest neighbours are listed, so longer bonds may be left out.", "The remaining notes are on the crystal's structure and ground state.", "The gap in r²SCAN is typically 20 to 30% too narrow, by our tests."], "caution": "Some of these results are doubtful; see the notes after them.", "values": {"host_band_gap_eV": 10.69, "stable_charges": [2, 1, 0, -2], "transition_levels": [{"charges": "+2/+1", "above_valence_band_eV": 1.14, "below_conduction_band_eV": 9.55}, {"charges": "+1/0", "above_valence_band_eV": 3.54, "below_conduction_band_eV": 7.15}, {"charges": "0/-2", "above_valence_band_eV": 5.15, "below_conduction_band_eV": 5.54}]}, "structure": {"cell": {"a": 11.749, "b": 8.261, "c": 9.982, "beta": 119.04}, "sites": [["Mg", "4c", 0.25, 0.25, 0], ["Mg", "4e", 0, 0.5526, 0.25], ["P", "8f", 0.0088, 0.2383, 0.4768], ["P", "8f", 0.1972, 0.0096, 0.6967], ["O", "8f", 0.0289, 0.3809, 0.4033], ["O", "8f", 0.0493, 0.2588, 0.9185], ["O", "8f", 0.0759, 0.1072, 0.1517], ["O", "8f", 0.1444, 0.146, 0.5665], ["O", "8f", 0.2016, 0.4191, 0.8246], ["O", "8f", 0.2333, 0.0795, 0.8474]], "relaxed_in": "r²SCAN", "starting_structure": "a calculated one from the Materials Project"}, "ground_state": {"method": "r²SCAN", "program": "our DFT code", "energy_above_hull_meV_per_atom": 0, "magnetic_order": "none"}, "notes_on_the_results": {"notes": ["VASP then ran DD-RSH-CAM on five of the defect's structures and on the perfect cell, with the atoms held. Those are the states that were stable in r²SCAN or might become so, and the hybrid hasn't tested any other charge. The valence-band top is the perfect cell's highest level, moved by r²SCAN's step from its k-point to the true top, and the gap of 10.7 eV is DD-RSH-CAM's by our DFT code. DD-RSH-CAM's share of exact exchange falls from 100% at short range to 40% at long range, which is the inverse of the crystal's electronic permittivity, and is half way between at 0.3 Å.", "As the Fermi level rises through the gap, the defect's charge goes from +2 to +1, then 0, then −2. (+2/+1) lies 1.14 eV above the valence-band top and 9.55 eV below the conduction-band bottom. (+1/0) lies 3.54 eV above the valence-band top and 7.15 eV below the conduction-band bottom. (0/−2) lies 5.15 eV above the valence-band top and 5.54 eV below the conduction-band bottom. It takes more than one electron at once (negative U), and there the charge −1 lies 0.18 eV higher.", "Counting from the valence-band top, the study from r²SCAN's energies, in HSE06's gap of 7.7 eV, has (+1/0) at 1.49 eV; (0/−2) at 3.14 eV. That puts (+1/0) 6.25 eV and (0/−2) 4.60 eV below HSE06's conduction-band bottom.", "At a charge of −2, it has 2 P at 1.56 to 1.80 Å, and one P atom has moved 1.0 Å towards it. At a charge of 0, it has 1 O at 1.56 Å and 1 P at 1.58 Å. At a charge of +1, with one unpaired electron and 83% of the atoms' spin on one O, it has 1 O at 1.39 Å and 1 P at 1.61 Å, and one O atom has moved 0.7 Å away from it. At a charge of +2, it has 2 O at 1.50 to 1.53 Å.", "At a charge of +2, DD-RSH-CAM leaves a force of 3.2 eV/Å, net of any in the perfect cell, on an atom, so that state might gain up to some tenths of an eV by relaxing.", "In the study in r²SCAN, the last hole at a charge of +2 is bound hardly more deeply, if at all, than one that traps itself in the perfect crystal, which gains 1.04 eV with its self-interaction avoided. So it may belong or pass to the host, and that charge may not be stable. In our tests on nine oxides of Zn, Cd or main-group metals, DD-RSH-CAM's gap was always wider than the measured one, by 0.7 eV on average. So this gap may be too wide, and levels may lie nearer one edge or both than is given.", "Another form of this crystal is 2 meV per atom lower, so this one may be unstable to a distortion that this supercell can't hold."]}, "run_times": {"this_property": ["Our DFT code, r²SCAN DFPT permittivity and Born charges with their ground state (36 atoms, 30 k-points, further k-points of its own for the field's response): 28 s on 16 vCPUs (AMD EPYC).", "Our DFT code, RPA@r²SCAN dielectric matrix at one q-point with its ground state (36 atoms, 2 k-points, 1,767 empty bands, 150 eV screening cutoff): 60 s on 16 vCPUs (AMD EPYC).", "Our DFT code, DD-RSH-CAM single point (36 atoms, 16 k-points): 96 s on 16 vCPUs (AMD EPYC).", "Our DFT code, DD-RSH-CAM's screened stand-in single point with band energies (36 atoms, 16 k-points, bands at 1 k-point): 1.8 min on 16 vCPUs (AMD EPYC).", "Our DFT code, r²SCAN single point (36 atoms, 30 k-points): 37 s on 4 vCPUs (AMD EPYC).", "Our DFT code, HSE06 single point with band energies (36 atoms, 16 k-points, bands at 1 k-point): 1.8 min on 16 vCPUs (AMD EPYC).", "Our DFT code, r²SCAN single point with band energies (36 atoms, 48 k-points, bands at 4 k-points): 10 s on 16 vCPUs (AMD EPYC).", "Our DFT code, r²SCAN DFPT Γ-point phonons, permittivity and Born charges with their ground state (36 atoms, 30 k-points, further k-points of its own for the field's response): 94 s on 16 vCPUs (AMD EPYC).", "pydefect, finite-size charge corrections, 19 runs: 2 to 3 s each on 4 vCPUs, summing to 46 s.", "Its runs, timed or not, include those on the perfect crystal, and the semilocal search for the defect's structures."]}}